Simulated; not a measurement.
{"formula": "Ba2CaIn2P4", "space_group": "C2/m", "property": "surface energy and band edges", "of": {"face": "(0 0 1)", "termination": "Ba, with P at 1.44 Å beneath it as cut"}, "method": {"name": "r²SCAN+rVV10 on a slab, with HSE06 for the band edges that are marked so", "program": "dft", "known_error": "In our tests on ten faces, ionisation energies were on average 0.4 eV off in HSE06 and 0.8 in r²SCAN, and up to 1.1 and 1.7 too low (MgO), and seven faces' affinities 0.3 and 0.4 eV off on average, and up to 0.9 and 1.2; the surface energy is untested."}, "notes": ["The cut breaks 17.9 Ba–P (3.35 to 3.39 Å) bonds per nm², for the two new faces together.", "The slab is bare and stoichiometric. A learned potential (PET-OMat) chose its cut and starting positions, from which r²SCAN+rVV10 relaxed it, with its middle held. A reconstruction may have been missed."], "caution": "Some of these results are doubtful; see the notes after them.", "structure": {"cell": {"a": 16.009, "b": 4.176, "c": 7.614, "beta": 108.73}, "sites": [["Ba", "4i", 0.1219, 0, 0.5464], ["Ca", "2a", 0, 0, 0], ["In", "4i", 0.3339, 0, 0.0098], ["P", "4i", 0.2141, 0, 0.2025], ["P", "4i", 0.4807, 0, 0.254]], "relaxed_in": "r²SCAN+rVV10", "starting_structure": "a calculated one from the Alexandria database", "slab": {"atoms": 27, "thickness_A": 21.6, "surface_cell": {"a": 4.18, "b": 8.27, "gamma": 75.4}}}, "values": {"surface_energy_J_per_m2": 0.75, "ionisation_energy_eV": 1.73, "electron_affinity_eV": 0.97, "ionisation_energy_hse06_eV": 1.9, "electron_affinity_hse06_eV": 0.77, "gap_at_face_eV": 0.76, "tensile_surface_stress_averaged_over_directions_N_per_m": -0.9, "outer_atoms_move_out_from_slab_middle_A": {"Ba": -0.46}}, "ground_state": {"method": "r²SCAN+rVV10", "program": "dft", "energy_above_hull_meV_per_atom": 12, "magnetic_order": "none"}, "notes_on_the_results": {"notes": ["The ionisation energy lies outside the usual range, so it may be wrong.", "The remaining notes are on the crystal's structure and ground state.", "At its size, the gap in r²SCAN+rVV10 is typically 20 to 40% too narrow, by our tests, and can be under half the real one."]}, "run_times": {"this_property": ["The learned potential PET-OMat, first guess at the structure, which DFT may not use (9 atoms): 9 s on 4 vCPUs (AMD EPYC).", "The learned potential PET-OMat, screening and relaxations of candidate slabs, 3 runs (at most 128 atoms): from 33 s (1 face) to 10 min (14 faces) on 16 vCPUs, summing to 14 min.", "r²SCAN+rVV10 relaxation in a fixed cell, 7 runs (cell with vacuum): from 15 s (18 atoms, 18 k-points, 4 steps) to 94 s (72 atoms, 15 k-points, 7 steps) on 16 vCPUs (AMD EPYC), summing to 4.8 min.", "r²SCAN+rVV10 single point, 8 runs: from 12 s (18 atoms, 28 k-points, cell with vacuum) to 1.9 min (72 atoms, 32 k-points, cell with vacuum) on 16 vCPUs (AMD EPYC), summing to 4.5 min.", "r²SCAN+rVV10 single point, 4 runs: from 12 s (9 atoms, 140 k-points) to 14 s (18 atoms, 12 k-points, cell with vacuum) on 4 vCPUs (AMD EPYC), summing to 52 s.", "r²SCAN+rVV10 single point with band energies, 3 runs (cell with vacuum): from 36 s (27 atoms, 28 k-points, bands at 26 k-points) to 2.9 min (72 atoms, 32 k-points, bands at 17 k-points) on 16 vCPUs (AMD EPYC), summing to 4.1 min.", "r²SCAN+rVV10 single point with band energies (9 atoms, 80 k-points, bands at 1 k-point): 7 s on 4 vCPUs (AMD EPYC).", "HSE06 single point with band energies (9 atoms, 80 k-points, bands at 5 k-points): 21 s on 16 vCPUs (AMD EPYC).", "HSE06 single point, 3 runs (cell with vacuum): from 28 s (18 atoms, 8 k-points) to 2.2 min (45 atoms, 6 k-points) on 16 vCPUs (AMD EPYC), summing to 3.1 min.", "Together these used 8.2 vCPU-hours.", "These runs were for 3 cuts of its faces together."]}}